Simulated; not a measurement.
{"formula": "EuS", "space_group": "Fm-3m", "property": "magnetic ground state among collinear orders", "method": {"name": "r²SCAN+rVV10", "program": "dft", "known_error": "On compounds whose moments are Eu's in our tests, it told rightly whether a magnet has a net moment or is an antiferromagnet in 40 of 65, gave a net moment to 25 of the 51 antiferromagnets, and gave moments to all 6 that have no magnetic order. Its competing phases and elements may have used one too. Put on one zero, their energies agreed within 0.13 meV per atom in nine of ten, but about one magnetic run in fifty ended in another state."}, "notes": ["The moments are spins alone, and a site's is that within a sphere whose radius is about 0.4 of its atom's shortest bond.", "The polarisation is averaged over about 0.1 eV.", "r²SCAN can make the volume of a compound of divalent Eu 5% too small."], "caution": "Some of these results are doubtful; see the notes after them.", "structure": {"cell": {"a": 5.835}, "sites": [["Eu", "4a", 0, 0, 0], ["S", "4b", 0.5, 0.5, 0.5]], "relaxed_in": "r²SCAN+rVV10", "starting_structure": "a measured one from the Crystallography Open Database"}, "values": {"magnetic_order": "ferromagnetic", "kind_of_order_is_decided_in_this_method": true, "net_moment_μB_per_formula_unit": 6.99, "magnetisation_T": 1.64, "site_moments_μB": {"Eu": 6.77, "S": -0.07}, "spin_polarisation_at_fermi_level_percent": 82, "list_of_orders": [{"order": "parallel spins", "energy_meV_per_magnetic_atom": 0}, {"order": "spins opposed in 1/4 of the Eu–Eu pairs at 4.13 Å and half at 5.83 Å", "energy_meV_per_magnetic_atom": 14.1}, {"order": "spins opposed in 2/3 of the Eu–Eu pairs at 4.13 Å and none at 5.83 Å", "energy_meV_per_magnetic_atom": 28}, {"order": "spins opposed in half of the Eu–Eu pairs at 4.13 Å and all at 5.83 Å", "energy_meV_per_magnetic_atom": 30}]}, "measured": ["The measured magnetic order is ferromagnetic, down to 4 K, by magnetic measurements (McGuire et al., Journal of Applied Physics, 1963).", "The measured net moment is about 7 μB per formula unit, at a low temperature, by SQUID magnetometry, on a sintered polycrystal (Matsumoto et al., Cryogenics, 2016).", "A real order can be non-collinear, or repeat over a longer distance than any of the few arrangements that are calculated.", "A measured moment includes the orbital part, which a calculation without spin–orbit coupling leaves out.", "Measured: saturation magnetisation 1.488 T (0 K).", "Measured: saturation magnetisation 1.488 T (low temperature, T to 0 K).", "Measured: saturation moment per atom 3.44 μB (NaCl type, 0 K).", "Measured: saturation moment per atom 3.45 μB."], "ground_state": {"method": "r²SCAN+rVV10", "program": "dft", "energy_above_hull_meV_per_atom": 0}, "notes_on_the_results": {"notes": ["By their coarse meshes of k-points, the list's energies can be several meV off.", "Its volume ends 7% smaller than in the measured structure from which it began, which is beyond the usual error.", "The pairs that S bridges at over 140° are Eu–S–Eu at 5.83 Å (180°).", "This is the lowest state found from five collinear starts. The list's distances and energies, per Eu, are from rougher runs with fewer k-points, on the structure relaxed from parallel spins. With the two compared states relaxed and with the full k-points, the best other state of short period lies 27 meV per Eu higher. An order that turns over less often, as with two layers up and two down, lies closer to parallel spins, at +13.8 meV per Eu with the full k-points, but isn't counted as the best other state. The list leaves out further states, from +34 up.", "It isn't a half-metal: the minority spin has a gap of 2.69 eV, but the Fermi level lies 0.15 eV above it. r²SCAN puts europium's filled 4f states too high, which often closes a gap, and then makes its magnetic order and spin polarisation unreliable. In that functional the crystal's electrons nearly fill whole bands, so the real one may well be a semiconductor.", "r²SCAN+rVV10 can choose the wrong magnetic order in a metal."]}}